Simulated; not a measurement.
{"formula": "RbHgMnBr5", "space_group": "C2/c", "property": "Bader charges", "method": {"name": "r²SCAN+U+rVV10 (U = 1.7 eV on Mn), with Bader's analysis of the density", "program": "our DFT code", "known_error": "In our tests on over 100 crystals, our DFT code's and VASP's mean charges of an element differed by 0.01 e in the median, and by about 0.3 e at most, in perchlorates, where our DFT code's match a calculation with all the electrons."}, "notes": ["Sites are numbered by element in the order of the structure's list, and are given only where an element's atoms differ by 0.05 e or more.", "A Bader charge is not an oxidation state: in a salt it's usually smaller, and in an alloy it also counts how the atoms share the space.", "Our own script averages the atoms' charges, and gives any maximum of the density on a bond between two like atoms of a non-metal or metalloid to those atoms.", "The values leave out spin–orbit coupling.", "The remaining notes are on the crystal's structure and ground state.", "In our tests on five chlorides and bromides, the gap in r²SCAN with a U was up to 1.5 eV too narrow.", "r²SCAN+U+rVV10 can choose the wrong magnetic order, or give one to a crystal that really has none."], "values": {"mean_charges_e": {"Rb": 0.86, "Hg": 0.78, "Mn": 1.31, "Br": -0.59}, "charges_of_unlike_sites_e": {"Br1": -0.37, "Br2": -0.63, "Br3": -0.66}, "mean_basin_volumes_Å3": {"Rb": 28.8, "Hg": 22.0, "Mn": 15.2, "Br": 39.8}}, "structure": {"cell": {"a": 9.337, "b": 12.742, "c": 9.562, "beta": 110.82}, "sites": [["Rb", "4e", 0, 0.3568, 0.25], ["Hg", "4a", 0, 0, 0], ["Mn", "4e", 0, 0.6838, 0.25], ["Br", "4e", 0, 0.0861, 0.25], ["Br", "8f", 0.1253, 0.2048, 0.6112], ["Br", "8f", 0.1821, 0.4269, 0.9555]], "relaxed_in": "r²SCAN+U+rVV10 (U = 1.7 eV on Mn)", "starting_structure": "a calculated one from the Alexandria database"}, "ground_state": {"method": "r²SCAN+U+rVV10", "program": "our DFT code", "energy_above_hull_meV_per_atom": 59, "magnetic_order": "antiferromagnetic"}, "run_times": {"this_property": ["Our DFT code, r²SCAN+U+rVV10 single point with Bader charges (32 atoms, 48 k-points, spin-polarised): 81 s on 16 vCPUs (Intel Xeon)."]}}